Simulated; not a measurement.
{"property": "adsorption energy", "adsorbate": "COS", "adsorbate_name": "carbonyl sulfide", "adsorbate_formula": "COS", "surface": "bare C54-TiSi₂(001)", "series": ["Adsorption of COS on bare silicides and aluminides, changing the compound"], "definition": "The energy of the slab with one adsorbate, less those of the relaxed clean slab and the free adsorbate, so that a negative one means binding. It has no zero-point, thermal or spin–orbit term.", "method": "Plane-wave PAW DFT, with a dipole correction and Gaussian smearing of 0.2 eV, extrapolated to none. r²SCAN+rVV10 relaxed the slabs at a cutoff of 570 eV with a shifted 2×2 mesh, and their energies are single points with a Γ-centred 3×3 mesh. rev-vdW-DF2, vdW-DF2 and optB88-vdW each relaxed the lowest structure and its references again, with no search of its own (so a looser form may be lower in it) and with the slab scaled to its own lattice, at 510 eV (570 for vdW-DF2 and optB88-vdW). The free adsorbate is in a box, at Γ with 0.01 eV of smearing. The DFT code's cutoffs are the middle of a smooth edge, and its single points have its search for lower electronic states. The slab's runs have no spin.", "slab": "The slab was cut from the bulk crystal, with 4 atomic layers. The lowest 2 are held at the bulk's places. Its cell has 32 Ti and 64 Si, and one adsorbate on one side, which is 0.64 per nm².", "search": "The learned potential PET-MAD with D3 and another learned potential proposed poses from 208 starts and 24 further moves. DFT took a few steps in 10 trials, and went on to relax 4. The search was for the whole molecule, and didn't look for its reactions, whose products may lie much lower. Starts were put in contact, so a barrier may lie between the gas and a structure here.", "known_errors": "This sort of face wasn't checked against measurements. On others r²SCAN+rVV10 mostly bound small adsorbates too strongly, with mean errors of 23% for atoms, radicals and CO on bare metals, 31% for other molecules there and 41% on bare conducting compounds. Against the RPA on its own structures, on Cu, Ru, Mo and TiN, r²SCAN+rVV10 bound molecules more strongly by 0.42 eV on average (44%, in 38 cases), and atoms and radicals by 0.45 eV (12%, in 17). rev-vdW-DF2 did so by 21% and 13%. In 70 random cases, two searches that were at least as thorough as this one differed by over 0.05 eV in five (by up to 1.2 eV, or about 50%), and in a sixth only one of them found a minimum with the molecule whole. So a lower structure is missed in a few per cent or more. In 25 cases, 1.3 to 2 times the area moved the energy by 0.02 eV on average (1%), and 0.19 at most. On ten metallic faces two more held layers moved CO's and O's energies by 0.06 eV on average (2%), and by 0.13 at most.", "notes": ["This four-layer slab takes a slight (2×1) distortion, which is calculated and not a measured one.", "The energies here count from a higher, metastable form."], "doubts": ["Some of these results are doubtful; see the notes after them."], "adsorption_energy_eV": {"r²SCAN+rVV10": -2.56, "rev-vdW-DF2": -2.43, "vdW-DF2": null, "optB88-vdW": -2.39}, "why_null": {"vdW-DF2": "The slab doesn't keep its form in that functional, where atoms of the clean one moved by up to 1.1 Å."}, "agreement": "The 3 functionals agree on the sign. They span 0.17 eV, or 7% of r²SCAN+rVV10's value.", "in_r²SCAN+rVV10": {"geometry": {"about": "A bond here is a distance within 0.4 Å of the sum of two covalent radii, or 0.3 Å with H.", "binding": "Its O is bonded to 1 Ti of the surface; its C is bonded to 1 Si and 1 Ti of the surface; its S is bonded to 1 Si and 1 Ti of the surface.", "bonds_to_the_surface": {"adsorbate O (which had bonds to 1 C) to surface Ti": {"ang": [1.98], "bond_index_ICOBI": [0.58]}, "adsorbate C (which had bonds to 1 O and 1 S) to surface Ti": {"ang": [2.2], "bond_index_ICOBI": [0.32]}, "adsorbate S (which had bonds to 1 C) to surface Ti": {"ang": [2.53], "bond_index_ICOBI": [0.48]}, "adsorbate C (which had bonds to 1 O and 1 S) to surface Si": {"ang": [1.87], "bond_index_ICOBI": [0.84]}, "adsorbate S (which had bonds to 1 C) to surface Si": {"ang": [2.24], "bond_index_ICOBI": [0.64]}}, "height_of_its_lowest_C_over_the_outermost_Si_and_Ti_ang": 1.3, "its_most_changed_bonds_free_and_adsorbed_ang": {"S–C": [[1.557, 1.875]], "C–O": [[1.158, 1.314]]}, "angles_free_and_adsorbed_deg": {"at its bonded C": [[180.0], [121.2]]}, "largest_move_in_the_slab_but_for_H_ang": {"Si": 0.3}, "shortest_distance_to_its_periodic_images_ang": 9.83}, "parts_of_the_energy_eV": {"straining_the_slab": 0.45, "straining_the_adsorbate": 3.79, "joining_the_two_in_those_shapes": -6.8}, "rVV10's_term_within_the_whole_eV": -0.29, "bader_charges_e": {"net_on_the_adsorbate's_atoms": -2.21, "at_its_closest_bonds_before_and_after": {"adsorbate O (which had bonds to 1 C)": [-1.13, -1.15], "surface Ti": [1.23, 1.44], "adsorbate C (which had bonds to 1 O and 1 S)": [0.57, -0.29], "adsorbate S (which had bonds to 1 C)": [0.56, -0.76]}}, "dipole_of_the_free_adsorbate_debye": 0.8, "work_function_clean_and_covered_eV": [3.84, 4.12], "d_band_centre_of_the_clean_site_from_the_fermi_level_eV": {"Ti": 0.97}, "vibrations": {"about": "Harmonic and unscaled. The slab is fixed but for atoms bonded to the adsorbate (unless 6.5 or more times as heavy as their partner), so some modes are partly the slab's. The zero-point change is with all of it fixed. The adsorbed list has only modes with over 12% of their kinetic energy on the adsorbate, so it may lack the S–Si stretching against the surface, in which mostly the slab's lighter atom moves. Modes against the surface are rough, and those under 100 cm⁻¹ aren't listed.", "free_per_cm": [2116, 891, 528, 527], "adsorbed_per_cm": [1196, 741, 504, 459, 381, 378, 310, 285, 273, 258, 190, 178, 168, 160, 140, 128, 124], "change_of_zero_point_energy_on_adsorption_eV": -0.01}, "other_relaxed_structures": [{"binding": "Its S is bonded to 1 Ti of the surface; its C is bonded to 1 Si and 1 Ti of the surface; its O is bonded to 1 Si and 1 Ti of the surface. Within the slab 3 Si–Si bonds opened and 2 Si–Si bonds formed.", "closest_bonds": ["adsorbate S (which had bonds to 1 C) to surface Ti, 2.38 Å", "adsorbate C (which had bonds to 1 O and 1 S) to surface Ti, 2.21 Å"], "energy_from_the_same_zero_eV": -2.55}, {"binding": "Its O is bonded to 1 Ti of the surface; its S is bonded to 1 Si and 1 Ti of the surface; its C is bonded to 1 Si of the surface.", "closest_bonds": ["adsorbate O (which had bonds to 1 C) to surface Ti, 2.00 Å", "adsorbate S (which had bonds to 1 C) to surface Ti, 2.57 Å"], "energy_from_the_same_zero_eV": -2.54}, {"binding": "Its O is bonded to 1 Ti of the surface; its C is bonded to 2 Si and 1 Ti of the surface; its S is bonded to 1 Si and 1 Ti of the surface.", "closest_bonds": ["adsorbate O (which had bonds to 1 C) to surface Ti, 1.96 Å", "adsorbate C (which had bonds to 1 O and 1 S) to surface Ti, 2.22 Å"], "energy_from_the_same_zero_eV": -2.53}], "structure": {"about": "In Å, from the slab's nearest atom, with z along the outward normal.", "cell_ang": [[12.547, 0.0, 0.0], [-1.763, 12.492, 0.0], [0.0, 0.0, 23.0]], "adsorbate": ["O -1.58 -1.54 1.84", "C -1.35 -0.39 1.24", "S -2.16 1.19 1.82"], "nearest_atoms_of_the_slab": ["Si 0.00 0.00 0.00", "Ti -2.15 -2.03 0.02", "Si -3.17 0.46 -0.03", "Ti -1.21 2.64 -0.03", "Si 0.81 -2.63 -0.10", "Si -4.04 3.17 -0.11", "Si -1.22 -4.53 -0.08", "Si -2.55 -0.80 -2.19", "Si -0.71 1.24 -2.11", "Si -4.91 -1.43 -0.06", "Ti 0.17 -1.32 -2.18"]}}, "as_the_other_functionals_relaxed_it": {"rev-vdW-DF2": {"lattice_longer_by_percent": 0.6, "bond_from_its_O_to_Ti_ang": 2.0}, "optB88-vdW": {"lattice_longer_by_percent": 1.0, "bond_from_its_O_to_Ti_ang": 2.0}}, "orbital_levels_from_the_vacuum_eV": {"about": "An empty level within 1.2 eV of the vacuum is left out.", "r²SCAN+rVV10": {"free_adsorbate": {"highest_filled": -7.72, "lowest_empty": -1.66}}}, "notes_on_the_results": {"doubts": ["It counts as whole, but has 1 S–C bond stretched by over 18%, and so has gone part of the way to a reaction."]}, "runs_below": "They are those on the slab with its adsorbate, and any that ran out of memory. The references' had like inputs, and are left out with their warnings. The first steps were stopped after six on purpose, which the DFT code can call a failure.", "run_times": ["relaxations with a learned potential, and not DFT (99 atoms): 30 s on one shared H100.", "search for poses with the learned potential PET-MAD-S 1.6.0 and D3 (99 atoms): 776 s on 16 vCPUs (Intel Xeon).", "r²SCAN+rVV10 first steps from several poses in the DFT code, 3 runs (99 atoms): 827 to 1,494 s each on 8 vCPUs (AMD EPYC, Intel Xeon).", "r²SCAN+rVV10 relaxation, 4 runs (99 atoms): 112 to 501 s each on 8 vCPUs (AMD EPYC, Intel Xeon).", "r²SCAN+rVV10 forces at displaced structures, for vibrations, in the DFT code, 2 runs (99 atoms): 4,207 to 8,795 s each on 8 vCPUs (Intel Xeon).", "run in the DFT code that needed more memory, 3 runs: 301 to 457 s each on 8 vCPUs (AMD EPYC).", "r²SCAN+rVV10 single point, 2 runs (99 atoms): 536 to 884 s each on 16 vCPUs (AMD EPYC, Intel Xeon).", "r²SCAN+rVV10 single point, 3 runs (99 atoms): 401 to 670 s each on 8 vCPUs (AMD EPYC, Intel Xeon).", "rev-vdW-DF2 relaxation (99 atoms): 160 s on 8 vCPUs (AMD EPYC).", "rev-vdW-DF2 single point (99 atoms): 64 s on 8 vCPUs (AMD EPYC).", "vdW-DF2 relaxation (99 atoms): 1,539 s on 8 vCPUs (Intel Xeon).", "vdW-DF2 single point (99 atoms): 282 s on 8 vCPUs (Intel Xeon).", "optB88-vdW relaxation (99 atoms): 356 s on 8 vCPUs (Intel Xeon).", "optB88-vdW single point (99 atoms): 191 s on 8 vCPUs (Intel Xeon)."]}